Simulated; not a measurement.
{"series": "Na on Zn's site in different crystals", "what_changes": "the host, in order of its band gap", "about": "These values are gathered from the members' own records, and the series may have further members that aren't given here. A pair of members is compared in the methods that have both. The methods disagree on it if two put it in opposite orders, each by more than any stated margin, and it's otherwise too close to tell if one is within that margin. Signs are counted likewise. A percentage is null where the mean size is within the margin. Agreement between methods doesn't show that they're right.", "quantities": [{"quantity": "the donor level, at which it stops being positive, in eV below the conduction-band bottom", "methods_and_checks": ["Each member is one guest atom in a supercell at one k-point, corrected for the cell's size, and usually by a larger cell in r²SCAN, which in narrow gaps has four. With VASP its structures were searched for in PBEsol and relaxed in r²SCAN, with rVV10 where that is named. The hybrids HSE06 and DD-RSH-CAM, in our DFT code, start mainly from those and from each other's, and r²SCAN's levels are set against HSE06's band edges, so the three aren't independent. Spin–orbit coupling is left out. Where an element has several sites, members may be on different ones. A value that isn't settled is left out, and the members' own records have further doubts. On 104 measured levels r²SCAN was 14% of the gap off on average, which passed our mark. It missed on 3d metals on a site and in Ge. On 105 measured levels HSE06 was 13% of the gap off on average, which passed our mark. It missed on 3d metals on a site, on interstitials and in Ge. On 98 measured levels DD-RSH-CAM was 16% of the gap off on average, which passed our mark. It missed on 3d metals on a site, on interstitials, in Ge, on single acceptors, on interstitial hydrogen and on 3d metals. The tests of the method as it's run here weren't blind: the calculation, and our rules for which values count, were refined after results on those cases had been seen, though nothing was fitted to them. In earlier blind tests against measurement, all three passed our mark on hydrogen and missed it on single donors, and r²SCAN passed it on 3d metals and missed it on single acceptors. A level in the gap is never negative, so the tally of signs says nothing here."], "members": [{"member": "ZnO (P6_3mc)", "note": "None is counted, though there may be one, in r²SCAN and HSE06. It has no larger supercell. In DD-RSH-CAM a state came from a start with a further trapped hole, which r²SCAN wasn't given.", "DD-RSH-CAM": 3.04}, {"member": "ZnInGaO4 (R3m)", "note": "None is counted, though there may be one, in r²SCAN. In DD-RSH-CAM a state came from a start with a further trapped hole, which r²SCAN wasn't given.", "HSE06": 2.74, "DD-RSH-CAM": 2.89}, {"member": "ZnTe (F-43m)", "note": "None was found in r²SCAN+rVV10 and HSE06. It isn't settled in DD-RSH-CAM."}, {"member": "ZnSe (F-43m)", "note": "None was found in HSE06. None is counted, though there may be one, in r²SCAN. It isn't settled in DD-RSH-CAM."}, {"member": "MgZn7Se8 (F-43m)", "note": "None is counted, though there may be one, in r²SCAN and HSE06. It isn't settled in DD-RSH-CAM."}, {"member": "Zn2SnO4 (P4_122)", "note": "None is counted, though there may be one, in r²SCAN. In DD-RSH-CAM a state came from a start with a further trapped hole, which r²SCAN wasn't given.", "HSE06": 2.85, "DD-RSH-CAM": 3.22}, {"member": "MgZn3Se4 (P-43m)", "note": "None is counted, though there may be one, in r²SCAN.", "HSE06": 2.61, "DD-RSH-CAM": 3.03}, {"member": "Zn4SeS3 (P-43m)", "note": "It is (+1/−1) in DD-RSH-CAM. None is counted, though there may be one, in r²SCAN. It isn't settled in HSE06.", "DD-RSH-CAM": 3.12}, {"member": "MgZnSe2 (P-4m2)", "note": "It is (+1/−1) in DD-RSH-CAM. None is counted, though there may be one, in r²SCAN+rVV10. It isn't settled in HSE06.", "DD-RSH-CAM": 3.07}, {"member": "MgZnO2 (Pmc2_1)", "note": "None is counted, though there may be one, in r²SCAN. In DD-RSH-CAM a state came from a start with a further trapped hole, which r²SCAN wasn't given.", "HSE06": 3.78, "DD-RSH-CAM": 4.17}, {"member": "ZnS (F-43m)", "note": "It is (+1/−1) in r²SCAN and DD-RSH-CAM. A spread carrier makes it less sure in HSE06. It was also given starting structures that our other runs suggested, which other members may have lacked.", "r²SCAN": 3.15, "HSE06": 3.18, "DD-RSH-CAM": 3.41}], "agreement": {"margin": 0.05, "all methods": {"on_each_member's_sign": {"agree": 5, "disagree": 0}, "on_each_pair's_order": {"agree": 9, "disagree": 1}}, "HSE06 against DD-RSH-CAM": {"on_each_member's_sign": {"agree": 5, "disagree": 0}, "on_each_pair's_order": {"agree": 9, "disagree": 1}, "mean_difference": -0.312, "mean_absolute_difference_as_percent_of_the_mean_size": 9.3, "mean_absolute_difference_in_changes_between_members_as_percent_of_their_mean_size": 23.8}}}, {"quantity": "the acceptor level, at which it turns negative, in eV above the valence-band top", "methods_and_checks": ["Each member is one guest atom in a supercell at one k-point, corrected for the cell's size, and usually by a larger cell in r²SCAN, which in narrow gaps has four. With VASP its structures were searched for in PBEsol and relaxed in r²SCAN, with rVV10 where that is named. The hybrids HSE06 and DD-RSH-CAM, in our DFT code, start mainly from those and from each other's, and r²SCAN's levels are set against HSE06's band edges, so the three aren't independent. Spin–orbit coupling is left out. Where an element has several sites, members may be on different ones. A value that isn't settled is left out, and the members' own records have further doubts. On 104 measured levels r²SCAN was 14% of the gap off on average, which passed our mark. It missed on 3d metals on a site and in Ge. On 105 measured levels HSE06 was 13% of the gap off on average, which passed our mark. It missed on 3d metals on a site, on interstitials and in Ge. On 98 measured levels DD-RSH-CAM was 16% of the gap off on average, which passed our mark. It missed on 3d metals on a site, on interstitials, in Ge, on single acceptors, on interstitial hydrogen and on 3d metals. The tests of the method as it's run here weren't blind: the calculation, and our rules for which values count, were refined after results on those cases had been seen, though nothing was fitted to them. In earlier blind tests against measurement, all three passed our mark on hydrogen and missed it on single donors, and r²SCAN passed it on 3d metals and missed it on single acceptors. A level in the gap is never negative, so the tally of signs says nothing here."], "members": [{"member": "ZnO (P6_3mc)", "note": "It isn't settled in r²SCAN and HSE06. It has no larger supercell. In DD-RSH-CAM a state came from a start with a further trapped hole, which r²SCAN wasn't given.", "DD-RSH-CAM": 1.47}, {"member": "ZnInGaO4 (R3m)", "note": "It rests on a trapped carrier's orbital in r²SCAN. In DD-RSH-CAM a state came from a start with a further trapped hole, which r²SCAN wasn't given.", "r²SCAN": 0.88, "HSE06": 0.66, "DD-RSH-CAM": 1.98}, {"member": "ZnTe (F-43m)", "note": "A hydrogen-like model gives it in r²SCAN+rVV10. A spread carrier makes it less sure in HSE06. It isn't settled in DD-RSH-CAM.", "r²SCAN+rVV10": 0.07, "HSE06": 0.25}, {"member": "ZnSe (F-43m)", "note": "A spread carrier makes it less sure in HSE06. It isn't settled in r²SCAN and DD-RSH-CAM.", "HSE06": 0.31}, {"member": "MgZn7Se8 (F-43m)", "note": "It rests on a trapped carrier's orbital in r²SCAN. It isn't settled in HSE06 and DD-RSH-CAM.", "r²SCAN": 0.39}, {"member": "Zn2SnO4 (P4_122)", "note": "It rests on a trapped carrier's orbital in r²SCAN. In DD-RSH-CAM a state came from a start with a further trapped hole, which r²SCAN wasn't given.", "r²SCAN": 0.86, "HSE06": 0.53, "DD-RSH-CAM": 1.84}, {"member": "MgZn3Se4 (P-43m)", "note": "It rests on a trapped carrier's orbital in r²SCAN.", "r²SCAN": 0.53, "HSE06": 0.2, "DD-RSH-CAM": 0.51}, {"member": "Zn4SeS3 (P-43m)", "note": "It is (+1/−1) in DD-RSH-CAM. It rests on a trapped carrier's orbital in r²SCAN. It isn't settled in HSE06.", "r²SCAN": 0.52, "DD-RSH-CAM": 0.59}, {"member": "MgZnSe2 (P-4m2)", "note": "It is (+1/−1) in DD-RSH-CAM. It rests on a trapped carrier's orbital in r²SCAN+rVV10. It isn't settled in HSE06.", "r²SCAN+rVV10": 0.67, "DD-RSH-CAM": 0.68}, {"member": "MgZnO2 (Pmc2_1)", "note": "It rests on a trapped carrier's orbital in r²SCAN. In DD-RSH-CAM a state came from a start with a further trapped hole, which r²SCAN wasn't given.", "r²SCAN": 1.19, "HSE06": 0.61, "DD-RSH-CAM": 2.2}, {"member": "ZnS (F-43m)", "note": "It is (+1/−1) in r²SCAN and DD-RSH-CAM. A spread carrier makes it less sure in HSE06. It was also given starting structures that our other runs suggested, which other members may have lacked.", "r²SCAN": 0.23, "HSE06": 0.36, "DD-RSH-CAM": 0.68}], "agreement": {"margin": 0.05, "all methods": {"on_each_member's_sign": {"agree": 8, "disagree": 0}, "on_each_pair's_order": {"agree": 10, "disagree": 2, "too_close_to_tell": 3}}, "r²SCAN against DD-RSH-CAM": {"on_each_member's_sign": {"agree": 6, "disagree": 0}, "on_each_pair's_order": {"agree": 11, "disagree": 2, "too_close_to_tell": 2}, "mean_difference": -0.598, "mean_absolute_difference_as_percent_of_the_mean_size": 46.5, "mean_absolute_difference_in_changes_between_members_as_percent_of_their_mean_size": 64.9}, "HSE06 against DD-RSH-CAM": {"on_each_member's_sign": {"agree": 5, "disagree": 0}, "on_each_pair's_order": {"agree": 9, "disagree": 0, "too_close_to_tell": 1}, "mean_difference": -0.97, "mean_absolute_difference_as_percent_of_the_mean_size": 67.3, "mean_absolute_difference_in_changes_between_members_as_percent_of_their_mean_size": 76.1}}}, {"quantity": "formation energy from the elements at 0 K, with the Fermi level in mid-gap, in eV", "methods_and_checks": ["The guest comes from its element at 0 K, and any atom that it replaces returns to its own, so no compound limits their chemical potentials. The Fermi level is in the middle of HSE06's gap, and each method has its own lowest charge there. The elements have r²SCAN's structures and magnetic orders in each method, but for weak moments and moves worth under 0.05 eV, and any change that r²SCAN found in a larger supercell is added in each. Unless it's noted otherwise, the r²SCAN and rev-vdW-DF2 values are VASP's, shifted by our DFT code's difference from it on single points in r²SCAN. The HSE06 value comes from the same code and supercells as its levels, with no dispersion forces. The rev-vdW-DF2 value comes from single points in VASP on r²SCAN's structures and spins, at each charge within 0.5 eV of the lowest in r²SCAN. HSE06's and rev-vdW-DF2's formation energies haven't been checked against measurements."], "members": [{"member": "ZnO (P6_3mc)", "note": "It has no larger supercell. In DD-RSH-CAM a state came from a start with a further trapped hole, which r²SCAN wasn't given.", "r²SCAN": 1.54, "rev-vdW-DF2": 1.54}, {"member": "ZnInGaO4 (R3m)", "note": "In DD-RSH-CAM a state came from a start with a further trapped hole, which r²SCAN wasn't given.", "r²SCAN": 1.59, "HSE06": 1.75, "rev-vdW-DF2": 1.58}, {"member": "ZnTe (F-43m)", "r²SCAN+rVV10": -0.13, "HSE06": 0.19, "rev-vdW-DF2": 0.07}, {"member": "ZnSe (F-43m)", "r²SCAN": 0.32, "HSE06": 0.63, "rev-vdW-DF2": 0.49}, {"member": "MgZn7Se8 (F-43m)", "r²SCAN": 0.32, "HSE06": 0.62, "rev-vdW-DF2": 0.5}, {"member": "Zn2SnO4 (P4_122)", "note": "In DD-RSH-CAM a state came from a start with a further trapped hole, which r²SCAN wasn't given.", "r²SCAN": 1.14, "HSE06": 1.28, "rev-vdW-DF2": 1.14}, {"member": "MgZn3Se4 (P-43m)", "r²SCAN": 0.26, "HSE06": 0.57, "rev-vdW-DF2": 0.45}, {"member": "Zn4SeS3 (P-43m)", "r²SCAN": 0.38, "HSE06": 0.66, "rev-vdW-DF2": 0.49}, {"member": "MgZnSe2 (P-4m2)", "r²SCAN+rVV10": 0.18, "HSE06": 0.53, "rev-vdW-DF2": 0.4}, {"member": "MgZnO2 (Pmc2_1)", "note": "In DD-RSH-CAM a state came from a start with a further trapped hole, which r²SCAN wasn't given.", "r²SCAN": 1.6, "HSE06": 1.77, "rev-vdW-DF2": 1.61}, {"member": "ZnS (F-43m)", "note": "It was also given starting structures that our other runs suggested, which other members may have lacked.", "r²SCAN": 0.43, "HSE06": 0.7, "rev-vdW-DF2": 0.52}], "agreement": {"margin": 0.1, "all methods": {"on_each_member's_sign": {"agree": 10, "disagree": 1}, "on_each_pair's_order": {"agree": 36, "disagree": 0, "too_close_to_tell": 17}}, "HSE06 against rev-vdW-DF2": {"on_each_member's_sign": {"agree": 9, "disagree": 0, "too_close_to_tell": 1}, "on_each_pair's_order": {"agree": 30, "disagree": 0, "too_close_to_tell": 15}, "mean_difference": 0.145, "mean_absolute_difference_as_percent_of_the_mean_size": 20.0, "mean_absolute_difference_in_changes_between_members_as_percent_of_their_mean_size": 4.8}, "r²SCAN against rev-vdW-DF2": {"on_each_member's_sign": {"agree": 9, "disagree": 0}, "on_each_pair's_order": {"agree": 23, "disagree": 0, "too_close_to_tell": 13}, "mean_difference": -0.0822, "mean_absolute_difference_as_percent_of_the_mean_size": 9.1, "mean_absolute_difference_in_changes_between_members_as_percent_of_their_mean_size": 16.7}, "r²SCAN+rVV10 against rev-vdW-DF2": {"on_each_member's_sign": {"agree": 1, "disagree": 0, "too_close_to_tell": 1}, "on_each_pair's_order": {"agree": 1, "disagree": 0}, "mean_difference": -0.21, "mean_absolute_difference_as_percent_of_the_mean_size": 89.4, "mean_absolute_difference_in_changes_between_members_as_percent_of_their_mean_size": 6.1}}}]}